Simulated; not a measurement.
{"formula": "InVF2", "space_group": "R-3m", "property": "magnetic ground state among collinear orders", "method": {"name": "r²SCAN+U+rVV10 (U = 1 eV on V)", "program": "dft", "known_error": "On oxides and halides with a U in our tests, it told rightly whether a magnet has a net moment or is an antiferromagnet in 158 of 184, missed measured ordered moments by 0.3 μB on average, and gave an order to 10 of 11 that really have none. Its competing phases and elements may have used one too. Put on one zero, their energies agreed within 0.13 meV per atom in nine of ten, but about one magnetic run in fifty ended in another state."}, "notes": ["The moments are spins alone, and a site's is that within a sphere whose radius is about 0.4 of its atom's shortest bond."], "caution": "Some of these results are doubtful; see the notes after them.", "values": {"magnetic_order": "antiferromagnetic", "kind_of_order_is_decided_in_this_method": true, "net_moment_μB_per_formula_unit": 0.0, "site_moments_μB": {"V": [2.27, -2.27]}, "list_of_orders": [{"order": "spins opposed in 2/3 of the V–V pairs at 3.23 Å, 1/3 at 5.60 Å and half at 8.35 Å", "energy_meV_per_magnetic_atom": -7.4}, {"order": "the ground state's order (spins opposed in 2/3 of the V–V pairs at 3.23 Å, 2/3 at 5.60 Å and 1/3 at 8.35 Å)", "energy_meV_per_magnetic_atom": -7.3}, {"order": "spins opposed in 2/3 of the V–V pairs at 3.23 Å, 2/3 at 5.60 Å and half at 8.35 Å", "energy_meV_per_magnetic_atom": -7.3}, {"order": "spins opposed in 2/3 of the V–V pairs at 3.23 Å, 2/3 at 5.60 Å and 2/3 at 8.35 Å", "energy_meV_per_magnetic_atom": -6.7}, {"order": "parallel spins", "energy_meV_per_magnetic_atom": 0}]}, "structure": {"cell": {"a": 3.198, "c": 24.943}, "sites": [["In", "3a", 0, 0, 0], ["V", "3b", 0, 0, 0.5], ["F", "6c", 0, 0, 0.1276]], "relaxed_in": "r²SCAN+U+rVV10 (U = 1 eV on V)", "starting_structure": "a calculated one from the Alexandria database"}, "ground_state": {"method": "r²SCAN+U+rVV10", "program": "dft", "energy_above_hull_meV_per_atom": 211}, "notes_on_the_results": {"notes": ["By their coarse meshes of k-points, the list's energies can be several meV off.", "The crystal's strongest bonds, judged by their lengths, formed layers before its relaxation, and now form a three-dimensional network.", "Spins are opposed in 2/3 of the V–V pairs at 3.20 Å. The spins form alternating (101) layers, 2.8 Å apart.", "This is the lowest state found from 12 collinear starts. The list's distances and energies, per V, are from rougher runs with fewer k-points, on the structure relaxed from parallel spins. With the two compared states relaxed and with the full k-points, this state lies 14.1 meV per V below parallel spins. The order that is lowest in the list has no final run to set against this one, so the pattern of the opposed spins is in doubt. The list leaves out further states, from −6.6 up.", "In its magnetic order, a distortion strains the crystal by up to 1.1%, which is averaged out in the structure that is given.", "The electrons with a U may settle in several states, and this is the lowest that a search found in this cell.", "The crystal comes out as a metal with its U, which suits insulators: a U favours moments, and an order of charges or orbitals that would open a gap can be missed."]}}